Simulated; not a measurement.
{"material": "amorphous Si₆₄N₂₁H₈O₇ at 2.140 g/cm³", "family": "covalent amorphous films", "design": {"base": "Si", "second": "N", "second_percent": 21, "third": "H", "third_percent": 8, "fourth": "O", "fourth_percent": 7, "packing": 85}, "nominal_atomic_percent": {"H": 8.0, "N": 21.0, "O": 7.0, "Si": 64.0}, "method": "One cell of this glass, which learned potentials quenched from the melt and DFT then relaxed. One cell's values scatter about the glass's. Springs hindered gas molecules from forming while it was hot, and where there is Si they also hinder any O from bonding to C or H. The density is an input. So fast a quench leaves far more dangling bonds than a real film has, and the composition may really crystallise or unmix. VASP then calculated the cells in r²SCAN+rVV10 at one k-point, without spin. A learned potential proposes how the ions follow a strain or a field, and directions in which it slides are pinned. That can leave one cell's modulus a fifth too high. The moduli are Voigt's averages, an upper bound. Neighbours are counted within 0.4 Å of the sum of their covalent radii but not across four-membered rings, and their means are over the atoms other than hydrogen. The mean bond length averages each kind of bond's median, and leaves out bonds to hydrogen. The formation energy is from the elements' crystals and molecules, with no correction. The electrons' responses are plain r²SCAN's. The spectrum is of independent electrons on a finer mesh, with the empty bands raised by HSE06's shift. The index is at 633 nm, from ε∞ in a finite field, with that spectrum's dispersion.", "check_against_measurements": {"summary": "Against measurements on deposited films, at their measured densities, this method's mean error, and its root-mean-square error in a change, were: Young's modulus 15% high and 31% (9 cases, and 4 with no value); index 31% high and 76% (10 cases, and 7 with no value); dielectric constant κ 4% low and 23% (13 cases, and 1 with no value). Over amorphous materials of all sorts, they were 1% high and 2% for 50 bond lengths, and 1% high and 13% for 53 coordination numbers. The index did no better than predicting no change. No formation energy or thermal conductivity was compared.", "properties": {"Young's modulus": {"bar": "missed, with an error in a change of 31%, against a bar of 22% and 143% for predicting no change", "least_change_taken_as_resolved": "37%"}, "dielectric constant κ": {"bar": "missed, with an error in a change of 23%, against a bar of 15% and 40% for predicting no change", "least_change_taken_as_resolved": "27%"}, "mean bond length": {"bar": "missed, with an error in a change of 2.7% among films, against a bar of 2% and 22% for predicting no change", "least_change_taken_as_resolved": "4%"}, "mean coordination number": {"bar": "missed, with an error in a change of 13% (15% among films), against a bar of 10% and 69% for predicting no change", "least_change_taken_as_resolved": "17%"}}, "failed": {"refractive index": "an error in a change of 76%, against a bar of 3.5% and 18% for predicting no change"}}, "atoms_in_the_cell": {"H": 8, "N": 22, "O": 7, "Si": 67}, "density_g_per_cm3": 2.14, "youngs_modulus_gpa": 95.29, "mean_coordination": 3.542, "mean_bond_length_angstrom": 2.1, "formation_energy_ev_per_atom": -0.465, "pressure_gpa": -5.501, "bulk_modulus_gpa": 46.493, "shear_modulus_gpa": 41.13, "failures": [], "structure_from_the_learned_potential": {"cubic_cell_side_angstrom": 12.147, "positions_angstrom": {"H": [[9.45, 7.835, 3.929], [5.138, 6.884, 0.303], [8.834, 4.976, 3.337], [2.255, 8.777, 5.035], [8.625, 1.319, 2.052], [5.318, 1.523, 6.578], [2.348, 0.695, 6.069], [7.667, 10.706, 3.571]], "N": [[2.712, 6.187, 0.827], [10.48, 6.928, 10.99], [0.332, 2.537, 12.129], [4.914, 4.41, 1.165], [0.13, 5.412, 0.629], [5.591, 6.401, 8.798], [2.365, 0.884, 1.292], [8.11, 2.73, 10.88], [5.509, 4.092, 10.522], [7.651, 3.562, 1.546], [10.266, 4.168, 11.415], [9.828, 7.897, 2.991], [1.001, 7.225, 10.907], [10.603, 3.681, 2.029], [1.924, 3.604, 1.902], [3.229, 2.777, 11.477], [7.949, 5.606, 10.387], [9.125, 5.966, 0.95], [5.882, 1.91, 0.13], [8.579, 1.021, 1.076], [3.686, 6.487, 10.411], [11.904, 8.192, 1.167]], "O": [[12.091, 9.009, 3.974], [10.712, 9.996, 6.121], [11.271, 11.438, 4.024], [1.097, 10.7, 5.712], [3.922, 10.953, 5.676], [8.726, 8.436, 6.771], [2.327, 11.814, 3.727]], "Si": [[7.588, 2.252, 0.351], [9.106, 10.017, 6.512], [8.567, 9.638, 0.367], [11.543, 7.889, 2.89], [7.558, 3.499, 7.82], [7.2, 4.009, 10.082], [9.068, 4.516, 1.955], [5.05, 8.008, 5.337], [0.76, 7.318, 9.153], [4.375, 6.095, 1.304], [1.508, 5.3, 1.693], [6.818, 6.68, 2.888], [6.254, 4.379, 2.279], [6.301, 10.252, 12.121], [2.003, 2.458, 0.556], [6.138, 9.066, 10.068], [11.574, 11.604, 2.379], [2.55, 9.66, 11.976], [9.778, 3.465, 5.494], [6.081, 10.772, 8.366], [2.446, 11.571, 5.342], [11.461, 3.902, 0.486], [4.767, 7.831, 2.949], [3.034, 2.104, 9.735], [5.452, 10.327, 6.003], [7.581, 11.151, 4.996], [11.79, 1.412, 10.909], [11.885, 6.942, 12.041], [8.457, 11.156, 8.51], [9.625, 11.742, 1.011], [11.846, 10.264, 4.988], [3.522, 11.81, 0.85], [11.414, 3.891, 3.643], [2.584, 7.128, 11.54], [8.916, 7.142, 7.826], [1.682, 5.878, 5.762], [6.531, 6.135, 5.183], [9.373, 5.687, 11.407], [4.503, 9.777, 1.485], [2.964, 3.962, 8.134], [7.171, 6.916, 9.388], [8.852, 1.163, 7.668], [4.838, 3.305, 11.935], [0.881, 5.185, 7.916], [4.488, 0.089, 9.512], [8.698, 7.505, 1.729], [9.852, 2.832, 10.391], [8.247, 1.345, 5.425], [9.619, 9.955, 10.268], [10.572, 7.837, 9.458], [8.402, 5.249, 6.442], [1.244, 0.654, 9.355], [0.456, 5.959, 3.713], [10.073, 3.056, 7.96], [5.347, 0.307, 11.698], [1.444, 0.68, 2.766], [0.292, 9.881, 0.817], [2.83, 7.926, 6.095], [6.317, 2.507, 6.054], [11.146, 11.315, 11.438], [5.341, 4.118, 4.609], [4.546, 5.197, 9.544], [2.521, 8.733, 8.325], [1.476, 2.925, 3.536], [3.017, 3.954, 5.434], [4.42, 7.688, 9.356], [2.562, 10.792, 9.744]]}}, "structure_relaxed_by_dft": {"cubic_cell_side_angstrom": 12.147, "positions_angstrom": {"H": [[9.454, 7.806, 3.938], [5.162, 6.925, 0.338], [8.802, 4.964, 3.355], [2.266, 8.746, 5.025], [8.548, 1.271, 2.086], [5.27, 1.5, 6.564], [2.393, 0.698, 6.066], [7.759, 10.73, 3.543]], "N": [[2.708, 6.17, 0.811], [10.46, 6.941, 10.998], [0.325, 2.54, 12.126], [4.935, 4.415, 1.138], [0.115, 5.421, 0.653], [5.58, 6.399, 8.803], [2.369, 0.864, 1.268], [8.125, 2.715, 10.883], [5.507, 4.085, 10.502], [7.642, 3.546, 1.54], [10.252, 4.185, 11.443], [9.84, 7.884, 2.998], [0.977, 7.212, 10.908], [10.599, 3.697, 2.04], [1.921, 3.598, 1.897], [3.23, 2.775, 11.464], [7.936, 5.601, 10.386], [9.098, 5.97, 0.961], [5.885, 1.897, 0.111], [8.553, 0.986, 1.102], [3.67, 6.478, 10.396], [11.911, 8.201, 1.178]], "O": [[12.099, 9.004, 3.997], [10.728, 10.012, 6.131], [11.307, 11.452, 4.039], [1.127, 10.697, 5.713], [3.954, 10.946, 5.635], [8.725, 8.461, 6.765], [2.319, 11.824, 3.715]], "Si": [[7.596, 2.232, 0.353], [9.116, 10.047, 6.518], [8.533, 9.618, 0.364], [11.555, 7.889, 2.902], [7.598, 3.452, 7.831], [7.202, 3.994, 10.075], [9.053, 4.513, 1.959], [5.011, 7.998, 5.359], [0.731, 7.264, 9.147], [4.369, 6.089, 1.29], [1.501, 5.3, 1.699], [6.823, 6.676, 2.904], [6.255, 4.37, 2.282], [6.263, 10.246, 12.099], [2.001, 2.452, 0.534], [6.131, 9.093, 10.025], [11.562, 11.593, 2.389], [2.581, 9.645, 11.953], [9.781, 3.49, 5.488], [6.114, 10.818, 8.336], [2.471, 11.577, 5.331], [11.457, 3.901, 0.499], [4.75, 7.782, 2.976], [3.033, 2.092, 9.708], [5.483, 10.335, 5.98], [7.622, 11.171, 4.971], [11.822, 1.404, 10.874], [11.867, 6.948, 12.054], [8.493, 11.234, 8.501], [9.598, 11.7, 1.042], [11.867, 10.271, 5.0], [3.54, 11.788, 0.877], [11.413, 3.895, 3.643], [2.56, 7.108, 11.521], [8.919, 7.165, 7.804], [1.645, 5.861, 5.808], [6.522, 6.154, 5.205], [9.353, 5.698, 11.418], [4.49, 9.732, 1.505], [2.953, 3.954, 8.13], [7.174, 6.901, 9.361], [8.989, 1.269, 7.656], [4.841, 3.299, 11.915], [0.775, 5.077, 7.952], [4.479, 0.091, 9.492], [8.691, 7.503, 1.749], [9.861, 2.866, 10.395], [8.236, 1.371, 5.429], [9.62, 9.976, 10.261], [10.555, 7.845, 9.462], [8.395, 5.236, 6.449], [1.225, 0.703, 9.258], [0.469, 5.962, 3.726], [10.305, 3.175, 7.971], [5.342, 0.292, 11.685], [1.433, 0.684, 2.743], [0.302, 9.887, 0.802], [2.794, 7.92, 6.137], [6.286, 2.493, 6.082], [11.116, 11.345, 11.467], [5.342, 4.125, 4.629], [4.533, 5.187, 9.526], [2.481, 8.722, 8.353], [1.474, 2.92, 3.53], [3.022, 3.961, 5.46], [4.407, 7.698, 9.357], [2.526, 10.83, 9.728]]}}, "run_times": ["melt and quenches on learned NEPs in LAMMPS, and an anneal on PET-MAD-S 1.6, 6 runs (103 to 110 atoms): 3,608 to 4,240 s each on 4 vCPUs (AMD EPYC).", "r²SCAN+rVV10 relaxation in VASP, 6 runs (103 to 110 atoms): 447 to 1,241 s each on 16 vCPUs (AMD EPYC).", "r²SCAN response to a field in VASP, 3 runs (103 to 110 atoms): 983 to 1,303 s each on 16 vCPUs (AMD EPYC, Intel Xeon).", "r²SCAN response to a field in VASP (again, by damped steps, as the Born charges had missed their sum rule), 3 runs (103 to 110 atoms): 4,508 to 7,379 s each on 16 vCPUs (AMD EPYC, Intel Xeon).", "r²SCAN+rVV10 force constants in VASP, 3 runs (103 to 110 atoms): 589 to 1,081 s each on 16 vCPUs (AMD EPYC, Intel Xeon).", "r²SCAN+rVV10 elastic constants in VASP, 6 runs (103 to 110 atoms): 789 to 1,378 s each on 16 vCPUs (AMD EPYC, Intel Xeon).", "HSE06 levels in VASP, 4 runs (103 to 110 atoms): 102 to 124 s each on 16 vCPUs (AMD EPYC, Intel Xeon).", "r²SCAN optical spectrum in VASP, 4 runs (103 to 110 atoms): 345 to 1,016 s each on 16 vCPUs (AMD EPYC, Intel Xeon).", "r²SCAN response to a field in VASP, with no result: 96 s on 16 vCPUs (AMD EPYC)."]}